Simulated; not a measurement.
{"formula": "WF6", "space_group": "Pnma", "property": "spin–orbit splittings at the band edges", "method": {"name": "r²SCAN with spin–orbit coupling", "program": "dft", "known_error": "In our tests on 11 semiconductors with no atom heavier than tellurium, r²SCAN's split-off energies were typically 5% under the measured ones (in Carrier and Wei, arXiv:cond-mat/0403409), while its gaps are usually too narrow, and its spin splittings have had only one test against measurement (Sakano et al., arXiv:1205.3005)."}, "notes": ["The bands, and so the gap, were made self-consistent with spin–orbit coupling, with no atom moved.", "The crystal has an inversion, which with time reversal keeps every level twofold, so no band's spins are split.", "The remaining notes are on the crystal's structure and ground state.", "In a crystal of molecules, the gap in r²SCAN+rVV10 was typically 35 to 45% narrower than by G₀W₀ in our tests.", "With spin–orbit coupling a gap in r²SCAN+rVV10 is usually too narrow, so it needn't be nearer the real one than the gap without."], "values": {"r²SCAN_gap_without_the_coupling_eV": 5.57, "r²SCAN_gap_with_the_coupling_eV": 5.44, "valence_top_at": "Γ", "conduction_bottom_at": "Γ", "valence_spin_splitting_meV": 0, "valence_spin_splitting_coefficient_α_eV_Å": 0, "conduction_spin_splitting_meV": 0, "conduction_spin_splitting_coefficient_α_eV_Å": 0}, "structure": {"cell": {"a": 9.209, "b": 8.42, "c": 4.88}, "sites": [["W", "4c", 0.127, 0.25, 0.0842], ["F", "4c", 0.0096, 0.25, 0.7797], ["F", "4c", 0.2439, 0.25, 0.3903], ["F", "8d", 0.0125, 0.096, 0.2414], ["F", "8d", 0.2413, 0.0956, 0.9289]], "relaxed_in": "r²SCAN+rVV10", "starting_structure": "a measured one from the Crystallography Open Database"}, "ground_state": {"method": "r²SCAN+rVV10", "program": "dft", "energy_above_hull_meV_per_atom": 0, "magnetic_order": "none"}, "notes_on_the_results": {"notes": ["Without the coupling, neither edge is a threefold level that lies clear of the other bands, so no split-off energy is given.", "The remaining notes are on the crystal's structure and ground state.", "Its volume ends 6% smaller than in the measured structure from which it began. The calculation leaves out thermal and zero-point expansion."]}, "run_times": {"this_property": ["r²SCAN single point (28 atoms, 24 k-points): 7 s on 4 vCPUs (Intel Xeon 6975P-C).", "r²SCAN single point (28 atoms, 108 k-points): 12 s on 16 vCPUs (Intel Xeon).", "r²SCAN single point with band energies (28 atoms, 24 k-points, bands at 54 k-points): 13 s on 16 vCPUs (Intel Xeon).", "r²SCAN single point with band energies (28 atoms, 24 k-points, bands at 4 k-points): 21 s on 4 vCPUs (Intel Xeon).", "r²SCAN+SOC single point with band energies (28 atoms, 24 k-points, with a search for the band edges over many further k-points): 27 s on 16 vCPUs (Intel Xeon).", "Together these used 16 vCPU-minutes."]}}